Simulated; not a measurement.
{"formula": "SrNi2Sb2", "space_group": "I4/mmm", "property": "orbital make-up of the electronic states", "method": {"name": "r²SCAN, with Löwdin's projections of the states", "program": "our DFT code", "known_error": "In our tests on 61 crystals, our DFT code and VASP agreed within 0.05 eV on a centre and 1 point on a share nine times in ten, but another choice of orbitals often changes a share by 10 to 60% of itself, and typically moves a centre by 0.1 eV, or by 0.3 for an early metal's d and 0.7 for a metal's p."}, "notes": ["Our DFT code projects the states on free atoms' orbitals, made orthogonal by Löwdin's method, and our own script averages over energy, so counts and shares are approximate.", "A shell's centre is the mean energy of the middle 80% of its filled states, over all its element's atoms, and its marks are the means around their 10% and 90% points. Its count includes its share of the bonds, so a formally empty shell has one too.", "Energies are from the Fermi level, and states are counted down to −12 eV, or −17 for Sb 5s and Sb 5p. A shell may have gaps between its marks, so its centre is a mean and needn't be a level. Weight in a distant band can pull a mark far out, and the centre too.", "Densities of states are of both spins, and are converged to about 5%, except beside narrow peaks and in dips. Those at the Fermi level are averaged over about 0.1 eV, so beside a steep edge they take in its tail.", "The rest of the states lies in shells that aren't named, such as most elements' outer s, or in no orbital, as between the atoms. Most metals' empty p shells aren't projected on, so their neighbours' counts and shares take in part of that weight.", "The empty d shell of Sr is projected on for the shares, and not for the counts.", "The d shell of Sr is wide enough to take in part of the neighbours' states, so its weight at the Fermi level can be too high.", "These states are calculated without spin–orbit coupling, which would split Sb 5p."], "caution": "The crystal's structure or ground state is in some doubt; see the notes after the results.", "values": {"filled_shells": {"Ni 3d": {"electrons_per_atom": 9.0, "centre_eV": -1.8, "lower_mark_eV": -3.3, "upper_mark_eV": -0.7}, "Sb 5s": {"electrons_per_atom": 1.7, "centre_eV": -10.11, "lower_mark_eV": -11.3, "upper_mark_eV": -5.8}, "Sb 5p": {"electrons_per_atom": 3.9, "centre_eV": -3.65, "lower_mark_eV": -5.5, "upper_mark_eV": -1.1}}, "states_at_the_fermi_level_per_eV_per_atom": 0.46, "mean_states_per_eV_per_atom_in_ranges_from_the_fermi_level": {"−1.5 to 0 eV": 0.96, "−0.3 to 0 eV": 0.59, "0 to 0.3 eV": 0.42, "0 to 1.5 eV": 0.38}, "shares_at_the_fermi_level_percent": {"Ni 3d": 49, "Sb 5p": 27, "Sr 4d": 14, "Sb 5s": 3, "the rest": 7}, "states_at_the_fermi_level_per_eV_per_atom_of_its_element": {"Sr 4d": 0.32, "Ni 3d": 0.57, "Sb 5s": 0.036, "Sb 5p": 0.31}}, "structure": {"cell": {"a": 4.434, "c": 10.82}, "sites": [["Sr", "2a", 0, 0, 0], ["Ni", "4d", 0, 0.5, 0.25], ["Sb", "4e", 0, 0, 0.359]], "relaxed_in": "r²SCAN", "starting_structure": "a calculated one from the Materials Project"}, "ground_state": {"method": "r²SCAN", "program": "our DFT code", "energy_above_hull_meV_per_atom": 7, "magnetic_order": "none"}, "notes_on_the_results": {"notes": ["Within 1.5 eV of the Fermi level the density of states, per eV and atom and averaged over about 0.1 eV, is highest (2.77) at the lower end of that range. Within 1.5 eV of the Fermi level it is lowest (0.34) at the upper end of that range.", "The remaining notes are on the crystal's structure and ground state.", "Another structure of this formula, one built by analogy with a form of SrPd₂Sb₂, in space group P4/nmm, lies 6 meV per atom below the crystal."]}, "run_times": {"this_property": ["Our DFT code, r²SCAN single point with density of states, 2 runs (5 atoms, 9×9×9 k-mesh, 16×16×16 k-mesh for the density of states): 20 s each on 4 vCPUs (AMD EPYC).", "Of these, the runs added for the analysis of the shells used 80 vCPU-seconds.", "Of these, the runs added for the analysis of the Fermi level used 80 vCPU-seconds."]}}